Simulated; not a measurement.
{"formula": "Ti3Ir4In", "space_group": "P4/mmm", "property": "plasma frequency and Fermi velocity", "method": {"name": "r²SCAN", "program": "The DFT code and BoltzTraP2 26.3.1", "known_error": "In our tests on 28 metals, its plasma frequencies missed the measured ones by 13% in the median and were mostly too high, most of all in the magnets Fe and FeSn, at 1.7 and 2.6 times the measured."}, "notes": ["BoltzTraP2 interpolated the bands from 1008 irreducible k-points. The sums over the Fermi surface are at 300 K, without spin–orbit coupling. The plasma frequency is Drude's, unscreened. All electrons are taken to have one mean free path λ, which isn't calculated. Correlations that make electrons heavier are left out."], "values": {"plasma_frequency_eV": 4.17, "rms_fermi_velocity_1e5_m_per_s": 4.69, "resistivity_times_mean_free_path_1e-16_ohm_m2": 14.0, "lowest_plasma_frequency_eV": 2.85, "highest_plasma_frequency_eV": 6.0, "resistivity_times_mean_free_path_along_best_axis_1e-16_ohm_m2": 7.47, "resistivity_times_mean_free_path_along_worst_axis_1e-16_ohm_m2": 24.8}, "structure": {"cell": {"a": 4.147, "c": 7.123}, "sites": [["Ti", "1a", 0, 0, 0], ["Ti", "1b", 0, 0, 0.5], ["Ti", "1c", 0.5, 0.5, 0], ["Ir", "4i", 0, 0.5, 0.2402], ["In", "1d", 0.5, 0.5, 0.5]], "relaxed_in": "r²SCAN", "starting_structure": "a calculated one from the Alexandria database"}, "ground_state": {"method": "r²SCAN", "program": "dft", "energy_above_hull_meV_per_atom": 38, "magnetic_order": "none"}, "notes_on_the_results": {"notes": ["The plasma frequency is 2.85 eV in the ab plane and 6.00 along c, with a root mean square of 4.17. On their own k-mesh, these sums have 0.46 states per eV and atom at the Fermi level.", "The resistivity times λ is 24.8 × 10⁻¹⁶ Ω m² in the ab plane and 7.47 along c, with a harmonic mean of 14.0."]}, "run_times": {"this_property": ["r²SCAN single point with band energies, 2 runs (8 atoms, 384 k-points): 14 s (bands at 72 k-points) and 17 s (bands at 168 k-points) on 4 vCPUs (AMD EPYC).", "r²SCAN single point with band energies, 5 runs (8 atoms, 384 k-points): from 7 s (bands at 320 k-points) to 16 s (bands at 1,008 k-points) on 16 vCPUs (AMD EPYC), summing to 54 s.", "BoltzTraP2, band interpolation and Boltzmann transport, 4 runs (8 atoms, 8 bands): from 4 s (72 irreducible k-points) to 10 s (1,008 irreducible k-points) on 4 vCPUs (Intel Xeon), summing to 23 s.", "Together these used 18 vCPU-minutes."]}}